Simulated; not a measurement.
{"formula": "Sc3Zr3FeSb2", "space_group": "P-62m", "property": "magnetocrystalline anisotropy and orbital moments", "method": {"name": "r²SCAN with spin–orbit coupling, in the projected form, by second variation, summed by tetrahedra", "program": "dft", "known_error": "On 20 ferromagnetic metals in our tests, given their measured structures and orders, it had the measured easy direction for 16 and the anisotropy constant within a factor of two for 10, but another order can reverse its sign. r²SCAN has no unique form for spins that can tilt. On 60 random magnets with small cells, in the DFT code but with smearing, older PAW data and coarser k-meshes, the spin–orbit part in its multicollinear form, which we trust less, differed from the projected form's by a median of 21%, and had the other sign for 6. In the projected form, second variation came within 10% of self-consistent runs for 56 of the 58 of those that had both."}, "notes": ["These values belong to the calculated collinear order, which may well not be the real one, and another order would have others.", "The anisotropy is for 0 K, and includes the dipolar energy. We haven't tested the orbital moments against measurements.", "The remaining notes are on the crystal's structure and ground state.", "r²SCAN puts the magnetic metals Cr, Fe and Co too low in energy beside many of their compounds, so one that has been made can seem unstable, most of all where that element is among its competing phases.", "r²SCAN can give a metal moments that are too large, or that the real one lacks, and can choose the wrong order."], "values": {"anisotropy_constant_MJ_per_m3": 0.14, "anisotropy_energy_meV_per_magnetic_atom": 0.17, "easy_axis": "c", "direction_is_clear_of_the_k_point_error": true, "spin_magnetisation_T": 0.08, "orbital_moments_μB": {"spins along c": {"Sc": -0.003, "Fe": 0.058}, "spins along a": {"Sc": -0.004, "Fe": 0.041}}}, "structure": {"cell": {"a": 7.676, "c": 3.788}, "sites": [["Sc", "3f", 0.2422, 0, 0], ["Zr", "3g", 0.6054, 0, 0.5], ["Fe", "1b", 0, 0, 0.5], ["Sb", "2c", "1/3", "2/3", 0]], "relaxed_in": "r²SCAN", "starting_structure": "a calculated one from the Open Quantum Materials Database"}, "ground_state": {"method": "r²SCAN", "program": "dft", "energy_above_hull_meV_per_atom": 73, "magnetic_order": "ferromagnetic"}, "notes_on_the_results": {"notes": ["Spin–orbit coupling is added to the collinear state by second variation. In r²SCAN the spin moments within atomic spheres are Sc −0.17, Fe 2.43 μB.", "The easy axis is c. Spins at right angles to it, along a, cost 0.169 meV per magnetic atom more, so K = 0.140 MJ/m³, to within about 0.027 from the k-points and how they are summed.", "In meV per magnetic atom, the energy along a less that along c is made of +0.235 from spin–orbit coupling in second variation with smearing, −0.065 from removing the smearing and −0.001 from the dipolar fields between the atoms (without a sample's shape). Half the change in each element's spin–orbit energy is Sc +0.005, Zr +0.068, Fe +0.128, Sb +0.025. That splits what two elements cause together equally between them, and would add up to the first part if second order were exact.", "Orbital moments are means over a site's atoms, projected on orthogonalised (Löwdin) atomic orbitals, in second variation, and positive where parallel to the atom's spin.", "The anisotropy field 2|K|/M would be 4.5 T and the hardness 5.32, but no field, magnetic hardness or energy product is given as a value where μ₀M is under 0.2 T.", "The dipolar part is summed over the spin density of the run without spin–orbit coupling. It leaves out each atom's field on itself, taking an atom to be all the points that lie nearest to it.", "In its projected form, r²SCAN sees the spin density only along the direction that is being tested, so a tilt of the spins away from that direction has no exchange field.", "The finest k-mesh has 2,000 points. The directions' energies are summed on it by tetrahedra, which have no smearing but converge more slowly with the k-mesh. The density, the spin and orbital moments and the elements' shares have a Gaussian smearing of 0.1 eV. The PAW data and the cutoff, of 561 eV, are the defaults of the DFT code."]}, "run_times": {"this_property": ["r²SCAN single point (9 atoms, 250 k-points, spin-polarised): 45 s on 4 vCPUs (Intel Xeon).", "NumPy and SciPy, dipolar sum over the spin density: 9 s on 4 vCPUs (Intel Xeon).", "r²SCAN single point with force-theorem magnetic anisotropy, continued from the converged state (9 atoms, 250 k-points, 2,000-point k-mesh for the non-self-consistent bands, spin-polarised): 8.1 min on 4 vCPUs (Intel Xeon).", "Together these used 36 vCPU-minutes."]}}